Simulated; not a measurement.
{"formula": "Sc2Co2Sn", "space_group": "C2/c", "property": "Mössbauer parameters", "of": {"nucleus": "119Sn"}, "method": {"name": "r²SCAN", "program": "dft", "known_error": "In our tests its isomer shifts missed 27 measured ones by 0.12 mm/s on average, and its splittings were typically a quarter off, and too large for tin(II)."}, "notes": ["The parameters are for atoms at rest. Velocities are for the γ ray of 23.87 keV. The splitting has the sign of eQVzz, for the excited level's tabulated quadrupole moment Q of −132 mb (Stone, IAEA, INDC(NDS)-0833, 2021).", "The hyperfine field rests on the calculated magnetic order, leaves out its orbital and dipolar parts, and isn't given as a value. At Sb in Pd₂MnSb it was 15% too large (Phys. Rev. C 13, OSTI 7362589).", "The isomer shift is against CaSnO₃ or SnO₂, from the density at the nucleus by a straight line that is fitted to the measured shifts of 27 sites. How well it ranks similar crystals hasn't been tested.", "Spin–orbit coupling is left out, which can move the gradients at and beside Sn. In our tests it moved some heavy elements' by next to nothing, and Bi's in Bi₂Se₃ by over half.", "The gradients are those of the magnetic state, whose order, uneven filling of the orbitals or slight distortion can give a site a gradient or an asymmetry that the structure's symmetry forbids.", "The remaining notes are on the crystal's structure and ground state.", "r²SCAN puts the magnetic metals Cr, Fe and Co too low in energy beside many of their compounds, so one that has been made can seem unstable, most of all where that element is among its competing phases.", "r²SCAN can give a metal moments that are too large, or that the real one lacks, and can choose the wrong order."], "structure": {"cell": {"a": 9.232, "b": 5.151, "c": 7.561, "beta": 105.77}, "sites": [["Sc", "8f", 0.1498, 0.1589, 0.1486], ["Co", "8f", 0.1467, 0.3491, 0.5024], ["Sn", "4e", 0, 0.6685, 0.25]], "relaxed_in": "r²SCAN", "starting_structure": "a calculated one from the Alexandria database"}, "values": {"sites": {"Sn": {"isomer_shift_mm_per_s": 1.6, "quadrupole_splitting_mm_per_s": 0.88, "Vzz_1e21_V_per_m2": -10.5, "asymmetry": 0.24, "Vzz_axis": "at 21° to its shortest bond (to Co)", "contact_hyperfine_field_T": null}}}, "ground_state": {"method": "r²SCAN", "program": "dft", "energy_above_hull_meV_per_atom": 94, "magnetic_order": "antiferromagnetic"}, "notes_on_the_results": {"notes": ["At Sn the calculation gives a contact hyperfine field of zero.", "By Löwdin's projections, Sn's valence shell holds 1.42 s and 3.45 p electrons, of which the p orbital along the axis of Vzz holds 1.19 electrons, and the two across it 1.13 each on average. These counts move charge from anions to cations, so they compare only between sites with like neighbours, and to about 0.03 electron. In our tests an imbalance of under 0.2 electron followed the gradient poorly. In a few test crystals an s electron was worth about +3.6 mm/s of shift, and a p electron −0.4."]}, "run_times": {"this_property": ["r²SCAN single point with electric field gradients, 2 runs (10 atoms, spin-polarised): 5.2 min (1,183 k-points) and 11 min (2,304 k-points) on 16 vCPUs (Intel Xeon).", "r²SCAN single point (10 atoms, 576 k-points, spin-polarised): 2.6 min on 16 vCPUs (Intel Xeon).", "Together these used 5.0 vCPU-hours."]}}